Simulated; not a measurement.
{"formula": "MgRu2As2", "space_group": "I4/mmm", "property": "orbital make-up of the electronic states", "method": {"name": "r²SCAN, with Löwdin's projections of the states", "program": "our DFT code", "known_error": "In our tests on 61 crystals, our DFT code and VASP agreed within 0.05 eV on a centre and 1 point on a share nine times in ten, but another choice of orbitals often changes a share by 10 to 60% of itself, and typically moves a centre by 0.1 eV, or by 0.3 for an early metal's d and 0.7 for a metal's p."}, "notes": ["Our DFT code projects the states on free atoms' orbitals, made orthogonal by Löwdin's method, and our own script averages over energy, so counts and shares are approximate.", "A shell's centre is the mean energy of the middle 80% of its filled states, over all its element's atoms, and its marks are the means around their 10% and 90% points. Its count includes its share of the bonds, so a formally empty shell has one too.", "Energies are from the Fermi level, and states are counted down to −12 eV, or −17 for As 4s and As 4p. A shell may have gaps between its marks, so its centre is a mean and needn't be a level. Weight in a distant band can pull a mark far out, and the centre too.", "Densities of states are of both spins, and are converged to about 5%, except beside narrow peaks and in dips. Those at the Fermi level are averaged over about 0.1 eV, so beside a steep edge they take in its tail.", "The rest of the states lies in shells that aren't named, such as most elements' outer s, or in no orbital, as between the atoms. Most metals' empty p shells aren't projected on, so their neighbours' counts and shares take in part of that weight."], "values": {"filled_shells": {"Ru 4d": {"electrons_per_atom": 7.6, "centre_eV": -2.76, "lower_mark_eV": -5.6, "upper_mark_eV": -0.9}, "As 4s": {"electrons_per_atom": 1.6, "centre_eV": -12.35, "lower_mark_eV": -13.9, "upper_mark_eV": -6.0}, "As 4p": {"electrons_per_atom": 3.5, "centre_eV": -5.09, "lower_mark_eV": -7.2, "upper_mark_eV": -2.5}}, "states_at_the_fermi_level_per_eV_per_atom": 0.32, "mean_states_per_eV_per_atom_in_ranges_from_the_fermi_level": {"−1.5 to 0 eV": 0.57, "−0.3 to 0 eV": 0.42, "0 to 0.3 eV": 0.28, "0 to 1.5 eV": 0.42}, "shares_at_the_fermi_level_percent": {"Ru 4d": 50, "As 4p": 19, "As 4s": 5, "the rest": 26}, "states_at_the_fermi_level_per_eV_per_atom_of_its_element": {"Ru 4d": 0.4, "As 4s": 0.04, "As 4p": 0.15}}, "structure": {"cell": {"a": 4.196, "c": 9.645}, "sites": [["Mg", "2a", 0, 0, 0], ["Ru", "4d", 0, 0.5, 0.25], ["As", "4e", 0, 0, 0.3716]], "relaxed_in": "r²SCAN", "starting_structure": "a calculated one from the Alexandria database"}, "ground_state": {"method": "r²SCAN", "program": "our DFT code", "energy_above_hull_meV_per_atom": 96, "magnetic_order": "none"}, "notes_on_the_results": {"notes": ["Within 1.5 eV of the Fermi level the density of states, per eV and atom and averaged over about 0.1 eV, is highest (0.95) at the lower end of that range. Within 1.5 eV of the Fermi level it is lowest (0.23) at +0.55 eV."]}, "run_times": {"this_property": ["Our DFT code, r²SCAN single point with density of states (5 atoms, 9×9×9 k-mesh, 17×17×17 k-mesh for the density of states): 16 s on 4 vCPUs (AMD EPYC)."]}}